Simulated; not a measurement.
{"formula": "Li2MnNpO6", "space_group": "R3", "property": "band gap", "method": {"name": "HSE06, without phonons or spin–orbit coupling", "program": "dft", "known_error": "We have no test on such magnets, and in our tests on four magnetic dioxides of actinides HSE06 missed the measured gap by 0.3 eV on average."}, "notes": ["The least direct gap is taken within one spin.", "HSE06's band edges were sought on its k-mesh, at points where the ground state's bands lie at or near their edges, and where its own levels pointed to a narrower gap. So a place that symmetry doesn't fix is usually taken from those bands, and is only rough.", "Excitations within a partly filled d shell can absorb light far below this gap.", "Spin–orbit coupling, which is left out, splits a partly filled f shell, and may change this gap markedly.", "Coordinates of k are in the reciprocal axes of the conventional cell.", "The remaining notes are on the crystal's structure and ground state.", "A partly filled 5f shell has several states in r²SCAN, and a calculation can end in one that is up to 0.1 eV per atom above the lowest, with another gap and another ranking of the magnetic orders.", "The ground state's moments on neptunium are the spins alone, without the orbital moments that spin–orbit coupling brings. The real moments on neptunium, and their order, may be quite different, or they may vanish.", "r²SCAN puts the filled 5f levels of neptunium too high and the empty ones too low, so the real gap may be much wider than r²SCAN's, as it was by 1.5 to 2 eV in our tests of three dioxides.", "r²SCAN can choose the wrong magnetic order, or give one to a crystal that really has none."], "caution": "The crystal's structure or ground state is in some doubt; see the notes after the results.", "structure": {"cell": {"a": 5.127, "c": 13.638}, "sites": [["Li", "3a", 0, 0, 0], ["Li", "3a", 0, 0, 0.5004], ["Mn", "3a", 0, 0, 0.214], ["Np", "3a", 0, 0, 0.7152], ["O", "9b", 0.0066, 0.6287, 0.9565], ["O", "9b", 0.0529, 0.3604, 0.7961]], "relaxed_in": "r²SCAN", "starting_structure": "a calculated one from the Alexandria database"}, "values": {"band_gap_eV": 2.67, "gap_type": "indirect", "valence_top_at": "near k = (0.25, 0, 1)", "conduction_bottom_at": "zone-boundary point k = (0.5, 0, 0.5)", "least_direct_gap_eV": 2.77, "least_direct_gap_at": "zone-boundary point k = (0.5, 0, 0.5)", "band_gap_with_spin_orbit_eV": null}, "ground_state": {"method": "r²SCAN", "program": "dft", "energy_above_hull_meV_per_atom": 61, "band_gap_eV": 1.28, "band_gap_with_spin_orbit_eV": 1.19, "magnetic_order": "ferromagnetic"}, "notes_on_the_results": {"notes": ["Both edges belong to the majority spin.", "HSE06 with spin–orbit coupling isn't set up here for magnets. The change that the coupling makes in r²SCAN would leave a gap of 2.58 eV, but what it does to this partly filled shell there needn't hold in HSE06.", "The remaining notes are on the crystal's structure and ground state.", "The crystal's relaxation began in space group P1 with 10 atoms in the primitive cell, and ended within 0.03 Å of the higher symmetry of space group R3.", "The gap depends on the magnetic order: on the k-points of the final runs in r²SCAN, an order with opposed spins at +1.5 meV per Mn or Np atom has a gap about 0.3 eV wider than the given order's."]}, "run_times": {"this_property": ["HSE06 single point, 2 runs (10 atoms, 4×4×4 k-mesh, spin-polarised): 32 to 57 s each on 16 vCPUs.", "PBEsol+U single point, 2 runs (10 atoms, 3×3×3 k-mesh, spin-polarised): 7 to 9 s each on 4 vCPUs (Intel Xeon).", "PBEsol+U search for the lowest filling of the orbitals (10 atoms, 3×3×3 k-mesh, spin-polarised, light settings): 82 s on 4 vCPUs (Intel Xeon).", "Together these used 30 vCPU-minutes."]}}